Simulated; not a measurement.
{"formula": "Tl3Pu2HfS6", "space_group": "C2/m", "property": "electric field gradients and quadrupole couplings", "method": {"name": "r²SCAN+rVV10", "program": "dft", "known_error": "In our tests on 74 crystals, none a known magnet or with a U, 83 quadrupole couplings lay typically 10% from the measured ones, but small ones can be far off, and in four salts with nearly degenerate d orbitals Fe's Mössbauer splittings were mostly 1.6 to 3 times too large."}, "notes": ["The gradients are for atoms at rest. Vzz is the tensor's principal value of largest size. A coupling is the size of eQVzz/h, for the isotope's tabulated quadrupole moment Q (Stone, IAEA, INDC(NDS)-0833, 2021). A site's number counts its element's sites in the structure's order.", "Spin–orbit coupling is left out, which can move the gradients at and beside Tl, Pu and Hf. In our tests it moved some heavy elements' by next to nothing, and Bi's in Bi₂Se₃ by over half.", "We haven't compared a gradient at Tl1 and Tl2 with measurement, so the known error doesn't cover it.", "The gradients are those of the magnetic state, whose order, uneven filling of the orbitals or slight distortion can give a site a gradient or an asymmetry that the structure's symmetry forbids. Where it makes a site's atoms differ, the largest is given. An NQR line leaves out the hyperfine field of that order, which would split it.", "The remaining notes are on the crystal's structure and ground state.", "A partly filled 5f shell has several states in r²SCAN, and a calculation can end in one that is up to 0.1 eV per atom above the lowest, with another gap and another ranking of the magnetic orders. In our tests, r²SCAN's volumes for metals with moments on plutonium ran from 6% too small to 10% too large.", "The ground state's moments on plutonium are the spins alone, without the orbital moments that spin–orbit coupling brings. The real moments on plutonium, and their order, may be quite different, and in many such metals they vanish.", "DFT can miss strong correlation in the 5f bands of plutonium, so the real states at the Fermi level may be quite different.", "r²SCAN+rVV10 can give a metal moments that are too large, or that the real one lacks, and can choose the wrong order."], "caution": "Some of these results are doubtful; see the notes after them.", "values": {"sites": {"Tl1": {"Vzz_1e21_V_per_m2": 8.78, "asymmetry": 0.85}, "Tl2": {"Vzz_1e21_V_per_m2": -7.18, "asymmetry": 0.09}, "Pu": {"Vzz_1e21_V_per_m2": null}, "Hf": {"Vzz_1e21_V_per_m2": 4.28, "asymmetry": 0.24, "isotope": "177Hf", "quadrupole_coupling_size_MHz": 349, "highest_NQR_line_MHz": 74.3}, "S1": {"Vzz_1e21_V_per_m2": 1.99, "asymmetry": 0.76, "Vzz_axis": "at 30° to its shortest bond (to Hf)", "isotope": "33S", "quadrupole_coupling_size_MHz": 3.34, "highest_NQR_line_MHz": 1.83}, "S2": {"Vzz_1e21_V_per_m2": 1.47, "asymmetry": 0.31, "Vzz_axis": "at 34° to its shortest bond (to Hf)", "isotope": "33S", "quadrupole_coupling_size_MHz": 2.46, "highest_NQR_line_MHz": 1.25}}}, "structure": {"cell": {"a": 6.896, "b": 11.963, "c": 7.745, "beta": 107.17}, "sites": [["Tl", "2a", 0, 0, 0], ["Tl", "4g", 0, 0.3272, 0], ["Pu", "4h", 0, 0.1653, 0.5], ["Hf", "2d", 0, 0.5, 0.5], ["S", "4i", 0.2615, 0, 0.7046], ["S", "8j", 0.2187, 0.3465, 0.6953]], "relaxed_in": "r²SCAN+rVV10", "starting_structure": "a calculated one from the Alexandria database"}, "ground_state": {"method": "r²SCAN+rVV10", "program": "dft", "energy_above_hull_meV_per_atom": 47, "magnetic_order": "ferromagnetic", "kind_of_order_is_decided_in_this_method": false}, "notes_on_the_results": {"notes": ["In 10²¹ V/m², Vzz comes out as +16.0 (asymmetry 0.86) at Pu. That isn't given as a value, since the f shell may be partly filled, and this calculation can't be relied on for which of its orbitals are filled.", "By Löwdin's projections, S1's p orbital along the axis of Vzz holds 1.52 electrons, and the two across it 1.55 each on average; S2's p orbital along the axis of Vzz holds 1.52 electrons, and the two across it 1.54 each on average. These counts move charge from anions to cations, so they compare only between sites with like neighbours, and to about 0.03 electron. In our tests an imbalance of under 0.2 electron followed the gradient poorly.", "At Tl1, Tl2 and Hf, a coarser mesh of k-points may change the gradient by up to a quarter, or by 0.04 × 10²¹ V/m² where it is small.", "Where the asymmetry is near 1, Vzz's sign and axis say little.", "The remaining notes are on the crystal's structure and ground state.", "The magnetic order is undecided, since the lowest states are too close to rank with confidence."]}, "run_times": {"this_property": ["r²SCAN+rVV10 single point with electric field gradients, 2 runs (12 atoms, spin-polarised): 3.6 min (294 k-points) and 6.3 min (648 k-points) on 16 vCPUs (Intel Xeon).", "r²SCAN+rVV10 single point (12 atoms, 294 k-points, spin-polarised): 2.2 min on 16 vCPUs (Intel Xeon).", "Together these used 3.2 vCPU-hours."]}}